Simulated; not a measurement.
{"formula": "C2H10F10N2Np2", "space_group": "C2/c", "property": "surface energy and band edges", "of": {"face": "(1 1 0)", "termination": "half a plane of F, with F at 0.27 Å beneath it as cut"}, "method": {"name": "r²SCAN+rVV10 on a slab", "program": "dft", "known_error": "Magnets with a gap are untested, and on ten faces of other crystals ionisation energies were on average 0.8 eV too low in r²SCAN and 0.4 eV off in HSE06, and up to 1.7 and 1.1 too low."}, "notes": ["The slab was started in the crystal's magnetic order, and no other was tried at the face.", "Its f electrons can settle in other orbitals than the crystal's, which isn't checked directly. In our tests that moved a metal's surface energy by about 0.1 J/m², and made an oxide's far too high.", "The band edges are the crystal's own, and leave out the face's states in the gap.", "Layers, chains or molecules can stay where the learned potential left them, with forces under the limit, so the outer atoms' moves are unsure.", "The moments are sizes, for each element's outermost atoms, however deep those lie. Each is within a sphere whose radius is about 0.4 of its atom's shortest bond, so a change in that bond at the face changes the value by that alone.", "The cut leaves half of one plane on each side, and a face that ends in a whole plane can have very different values.", "The cut breaks 7.9 Np–F (2.29 to 2.47 Å) bonds per nm², besides 5.3 H–F (1.67 to 2.28 Å) contacts and 2.6 H···F (1.83 Å) hydrogen bonds, for the two new faces together.", "The slab's atoms weren't shaken in DFT, so any distortion that orders the orbitals at the face may have been missed. In our tests with a U on six faces whose ions have a choice of orbitals, shaking lowered two surface energies, by 12 and 23%.", "The slab is bare and stoichiometric. A learned potential (PET-OMat) chose its cut and starting positions, from which r²SCAN+rVV10 relaxed it, with its middle held. A reconstruction may have been missed.", "The remaining notes are on the crystal's structure and ground state.", "A partly filled 5f shell has several states in r²SCAN, and a calculation can end in one that is up to 0.1 eV per atom above the lowest, with another gap and another ranking of the magnetic orders.", "The ground state's moments on neptunium are the spins alone, without the orbital moments that spin–orbit coupling brings. The real moments on neptunium, and their order, may be quite different, or they may vanish.", "r²SCAN puts the filled 5f levels of neptunium too high and the empty ones too low, so the real gap may be much wider than r²SCAN's, as it was by 1.5 to 2 eV in our tests of three dioxides.", "With spin–orbit coupling a gap in r²SCAN+rVV10 is usually too narrow, so it needn't be nearer the real one than the gap without.", "r²SCAN+rVV10 can choose the wrong magnetic order, or give one to a crystal that really has none."], "caution": "Some of these results are doubtful; see the notes after them.", "values": {"surface_energy_J_per_m2": 0.58, "ionisation_energy_eV": 7.26, "electron_affinity_eV": 5.81, "gap_at_face_eV": 0.66, "filled_surface_states_above_valence_top_eV": 0.78, "tensile_surface_stress_averaged_over_directions_N_per_m": 0.8, "outer_atoms_move_out_from_slab_middle_A": {"F": 1.08}, "moment_within_spheres_of_topmost_atoms_μB": {"Np": 2.46}, "their_moment_within_spheres_in_the_crystal_μB": {"Np": 2.6}}, "structure": {"cell": {"a": 15.838, "b": 6.964, "c": 8.74, "beta": 89.89}, "sites": [["N", "8f", 0.0444, 0.2482, 0.4868], ["H", "8f", -0.0011, 0.31, 0.4167], ["H", "8f", 0.0438, 0.1119, 0.8725], ["H", "8f", 0.0617, 0.0158, 0.634], ["H", "8f", 0.0614, 0.3489, 0.5672], ["H", "8f", 0.0972, 0.2177, 0.4223], ["Np", "8f", 0.2197, 0.4157, 0.1674], ["C", "8f", 0.0118, 0.0721, 0.561], ["F", "8f", 0.08, 0.4259, 0.1691], ["F", "8f", 0.1689, 0.1168, 0.2893], ["F", "8f", 0.1757, 0.1787, 0.9977], ["F", "8f", 0.18, 0.2717, 0.7047], ["F", "8f", 0.1976, 0.4515, 0.4279]], "relaxed_in": "r²SCAN+rVV10", "starting_structure": "a measured one from the Crystallography Open Database", "slab": {"atoms": 156, "thickness_A": 19.1, "surface_cell": {"a": 8.74, "b": 8.65, "gamma": 89.9}}}, "ground_state": {"method": "r²SCAN+rVV10", "program": "dft", "energy_above_hull_meV_per_atom": 31, "magnetic_order": "ferromagnetic", "kind_of_order_is_decided_in_this_method": false}, "notes_on_the_results": {"notes": ["Relaxing moves F atoms by up to 2.2 Å, so the values are of a face that has rearranged, and may no longer end as it was cut.", "A calculation of the band edges in HSE06 failed.", "The values leave out spin–orbit coupling, which takes the crystal's gap from 1.45 to 1.29 eV, and can move both band edges.", "The remaining notes are on the crystal's structure and ground state.", "The magnetic order is undecided, since the lowest states are too close to rank with confidence."]}, "run_times": {"this_property": ["The learned potential PET-OMat, first guess at the structure, which DFT may not use (52 atoms): 16 s on 4 vCPUs (AMD EPYC).", "The learned potential PET-OMat, screening and relaxations of candidate slabs, 8 runs: from 10 s (at most 96 atoms) to 41 min (at most 200 atoms, 13 faces) on 16 vCPUs (AMD EPYC), summing to 62 min.", "r²SCAN+rVV10 relaxation in a fixed cell, 6 runs (spin-polarised, cell with vacuum): from 38 min (156 atoms, 6 k-points, 5 steps) to 3.4 h (156 atoms, 3 k-points, 17 steps) on 16 vCPUs (Intel Xeon), summing to 12 h.", "r²SCAN+rVV10 single point, 12 runs (spin-polarised): from 39 s (52 atoms, 3×3×3 k-mesh) to 78 min (156 atoms, 16 k-points, cell with vacuum) on 16 vCPUs, summing to 3.2 h.", "r²SCAN+rVV10 single point, 7 runs (spin-polarised, cell with vacuum): from 16 min (104 atoms, 4 k-points) to 7.2 h (156 atoms, 56 k-points) on 32 vCPUs (Intel Xeon), summing to 16 h.", "r²SCAN+rVV10 single point with band energies (260 atoms, 6 k-points, bands at 10 k-points, spin-polarised, cell with vacuum): 87 min on 32 vCPUs (Intel Xeon).", "r²SCAN+rVV10 single point with band energies, 3 runs (spin-polarised): from 81 s (52 atoms, 18 k-points, bands at 1 k-point) to 2.2 h (156 atoms, 16 k-points, bands at 20 k-points, cell with vacuum) on 16 vCPUs (Intel Xeon), summing to 3.1 h.", "HSE06 single point with band energies, 2 runs (52 atoms, 18 k-points, bands at 1 k-point, spin-polarised): 8.7 to 19 min each on 16 vCPUs.", "PBEsol+U single point, 2 runs (52 atoms, 9 k-points, spin-polarised): 43 to 66 s each on 4 vCPUs (AMD EPYC).", "PBEsol+U search for the lowest filling of the orbitals (52 atoms, 9 k-points, spin-polarised, light settings): 3.5 min on 4 vCPUs (AMD EPYC).", "HSE06 single point, with its SCF unconverged, 3 runs (spin-polarised, cell with vacuum): from 21 min (104 atoms, 4 k-points) to 69 min (156 atoms, 2 k-points) on 32 vCPUs (Intel Xeon), summing to 2.2 h.", "r²SCAN+rVV10 single point, with its SCF unconverged, 2 runs (156 atoms, 9 k-points, spin-polarised, cell with vacuum): 37 to 93 min each on 16 vCPUs.", "HSE06 single point, unfinished (104 atoms, 4 k-points, spin-polarised, cell with vacuum): 5.0 h on 32 vCPUs (Intel Xeon).", "HSE06 single point, unfinished (104 atoms, 4 k-points, spin-polarised, cell with vacuum): 15 h on 16 vCPUs (Intel Xeon).", "Together these used 1386 vCPU-hours.", "These runs were for 5 cuts of its faces together."]}}